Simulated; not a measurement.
{"formula": "Ba2In2O5", "space_group": "Ima2", "property": "point defect", "of": {"defect": "Cl on O's site", "site": ["O", "8c", 0.1371, 0.0537, 0.4742]}, "method": {"name": "HSE06 supercell at one k-point, with the atoms held where r²SCAN left them after a search in PBEsol, and corrected for its size", "program": "VASP 6.6.1, with our DFT code for the band gap and the permittivities, and pydefect 0.10.1 for the correction", "known_error": "Twenty donors' levels were 0.13 eV from measured ones on average, but the eight deeper than 0.1 eV were 0.3 off and the worst 1.2."}, "notes": ["Only the nearest neighbours are listed, so longer bonds may be left out.", "A shallow level's depth isn't the hybrid's own, since the model takes its mass and permittivity from the study in r²SCAN.", "The remaining notes are on the crystal's structure and ground state.", "The gap of an oxide of Zn, Cd, In or tetravalent Sn in r²SCAN is often half the real one."], "caution": "The crystal's structure or ground state is in some doubt; see the notes after the results.", "values": {"host_band_gap_eV": 2.19, "stable_charges": [1, 0], "transition_levels": [{"charges": "+1/0", "above_valence_band_eV": 2.17, "below_conduction_band_eV": 0.02, "kind": "shallow donor"}]}, "structure": {"cell": {"a": 16.709, "b": 6.135, "c": 5.983}, "sites": [["Ba", "8c", 0.1089, 0.0153, 0], ["In", "4a", 0, 0, 0.4952], ["In", "4b", 0.25, 0.5633, 0.0263], ["O", "4b", 0.25, 0.6332, 0.3687], ["O", "8c", 0.0081, 0.7459, 0.2488], ["O", "8c", 0.1371, 0.0537, 0.4742]], "relaxed_in": "r²SCAN", "starting_structure": "a calculated one from the Materials Project"}, "ground_state": {"method": "r²SCAN", "program": "our DFT code", "energy_above_hull_meV_per_atom": 1, "magnetic_order": "none"}, "notes_on_the_results": {"notes": ["Charges from +1 to −1 were calculated, in a supercell of 90 atoms whose images lie 12.6 Å apart. There, at one mean-value k-point, away from Γ, VASP relaxed eleven defect structures with PBEsol, and then, with r²SCAN, the best at each charge that the defect held. A relaxation stops, often at its first step in the second functional, once it is predicted to gain under 4 meV more in the first or 8 meV in the second, and that gain is counted. One that runs out of steps may have up to 50 meV left. The size correction (after Kumagai and Oba) uses a static permittivity of 13.0 to 16.7 by axis. Of three sites it is on the one that is lowest at a charge of +1, by 0.96 and 0.96 eV in PBEsol. Its other charges were started only there, and on another site its levels may differ.", "VASP then ran HSE06 on three of the defect's structures and on the perfect cell, with the atoms held. Those are the states that were stable in r²SCAN or might become so, and the hybrid hasn't tested any other charge. The valence-band top is the perfect cell's highest level, moved by r²SCAN's step from its k-point to the true top, and the gap of 2.2 eV is HSE06's by our DFT code.", "As the Fermi level rises through the gap, the defect's charge goes from +1 to 0. (+1/0) is shallow: no deeper state of its electron was found, and a hydrogen-like model with a calculated band mass of 0.28 free-electron masses binds it by roughly 0.019 eV. No negative state was found to be stable in the gap (though the crossing (+1/−1) lies only 0.10 eV inside the conduction band).", "Counting from the valence-band top, the study from r²SCAN's energies, in the same gap, has (+1/−1) at 2.09 eV.", "At a charge of +1, it has 2 In at 2.43 to 2.83 Å and 3 Ba at 2.95 to 3.33 Å, where O had 2 In at 2.04 to 2.32 Å and 3 Ba at 2.69 to 3.19 Å.", "At a charge of −1 the extra electrons spread widely from each of the search's usual starting structures that settled in PBEsol, whose conduction band lies too low. So four distorted starting structures were relaxed again at a k-point where that band lies 0.65 eV higher. The lowest structure that kept those electrons localised was relaxed in r²SCAN at the usual k-point, and kept them there too.", "The remaining notes are on the crystal's structure and ground state.", "Learned potentials relaxed some other structures of this formula and put them higher, and DFT didn't calculate them, so one may still be lower."]}, "run_times": {"this_property": ["Our DFT code, r²SCAN single point (18 atoms, 32 k-points): 19 s on 4 vCPUs (Intel Xeon Platinum 8375C).", "Our DFT code, HSE06 single point (18 atoms, 64 k-points): 1.8 min on 16 vCPUs (AMD EPYC).", "Our DFT code, r²SCAN single point with band energies (18 atoms, 64 k-points, bands at 4 k-points): 21 s on 4 vCPUs (AMD EPYC).", "Our DFT code, r²SCAN DFPT Γ-point phonons, permittivity and Born charges with their ground state (18 atoms, 72 k-points, further k-points of its own for the field's response): 2.1 min on 16 vCPUs (Intel Xeon).", "pydefect, finite-size charge corrections, 16 runs: 2 to 4 s each on 4 vCPUs, summing to 36 s.", "Its runs, timed or not, include those on the perfect crystal, and the semilocal search for the defect's structures."]}}